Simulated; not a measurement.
{"formula": "TmNiO3", "space_group": "P2_1/c", "property": "band gap", "method": {"name": "HSE06, without phonons or spin–orbit coupling", "program": "our DFT code", "known_error": "In our tests on 44 magnetic insulators of 3d metals, HSE06 missed the measured gap, mostly an edge of absorption, by 0.7 eV on average, and was usually too wide."}, "notes": ["The least direct gap is taken within one spin.", "HSE06's band edges were sought on its k-mesh, at points where the ground state's bands lie at or near their edges, and where its own levels pointed to a narrower gap. So a place that symmetry doesn't fix is usually taken from those bands, and is only rough.", "Real 4f levels can lie within the gap, and absorb light below it.", "HSE06 can hold up moments and open a false gap in a compound that is really a metal, as many with one d electron or a mixed valence are.", "Coordinates of k are in the reciprocal axes of the conventional cell.", "The remaining notes are on the crystal's structure and ground state.", "Tm is calculated as trivalent, with its 4f electrons held in the core, so their moment and levels are left out. Its PAW file is pslibrary's, regenerated with an added f projector that was set by agreement with VASP.", "Tm's empty 4f level may really lie below the conduction band, and narrow the gap.", "r²SCAN+U can choose the wrong magnetic order, or give one to a crystal that really has none."], "structure": {"cell": {"a": 5.103, "b": 5.487, "c": 8.922, "beta": 124.69}, "sites": [["Tm", "4e", 0.2271, 0.0784, 0.7494], ["Ni", "2a", 0, 0, 0], ["Ni", "2d", 0.5, 0, 0.5], ["O", "4e", 0.144, 0.1872, 0.4468], ["O", "4e", 0.2611, 0.7031, 0.4432], ["O", "4e", 0.3673, 0.0357, 0.2565]], "relaxed_in": "r²SCAN+U (U = 2.4 eV on Ni)", "starting_structure": "a measured one from the Crystallography Open Database"}, "values": {"band_gap_eV": 1.22, "gap_type": "indirect", "valence_top_at": "zone-boundary point k = (0.5, 0, 0)", "conduction_bottom_at": "near k = (0.34, 0.4, −0.31)", "least_direct_gap_eV": 1.39, "least_direct_gap_at": "zone-boundary point k = (0, 0.5, 0.5)", "sizes_of_the_largest_moments_within_atomic_spheres_μB": {"Ni": 1.57}}, "ground_state": {"method": "r²SCAN+U", "program": "our DFT code", "energy_above_hull_meV_per_atom": 0, "band_gap_eV": 0.44, "magnetic_order_without_4f_moments": "ferromagnetic"}, "notes_on_the_results": {"notes": ["Both edges belong to the majority spin."]}, "run_times": {"this_property": ["Our DFT code, HSE06 single point with band energies (20 atoms, 36 k-points, bands at 12 k-points, spin-polarised): 9.4 min on 16 vCPUs (AMD EPYC)."]}}